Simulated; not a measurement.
{"defect": "interstitial H", "place": "8.2 Å from the electrode's outer plane at interface 1, in the monoclinic HfO₂", "stack": "monoclinic HfO₂(001) between TiN(111) electrodes", "series": ["Interstitial H, in a stack of monoclinic HfO₂(001) between TiN(111) electrodes, by its depth", "Interstitials in the middle of the oxide, in a stack of monoclinic HfO₂(001) between TiN(111) electrodes, by the element", "Interstitial H in the middle of the oxide, for monoclinic HfO₂ between electrodes, by the electrode"], "model": "The clean cell has 356 atoms and an area of 159 Å², with sides of 15.3 and 10.4 Å. It repeats the electrode and the oxide with no vacuum, so it's a shorted capacitor with two interfaces, whose outer planes of metal are 18.3 Å apart. The electrode is 7 atomic planes of rock-salt TiN(111), ending in Ti. It's strained by +2.5% and 0.0% in the plane, to fit the oxide, which has r²SCAN's lattice. The oxide has its exact formula, with no further oxygen for the electrode. From interface 1 to 2, its planes of 12 cations have 12, 24, 24, 24, 24, 24 and 12 O atoms before, between and after them. The learned potential PET-MAD annealed its faces from 2200 K, with springs that kept the electrode whole and the layers from mixing. r²SCAN took the lowest of 3 such stacks, tried 28 local disturbances on it (none of the last round lowered it by over 0.06 eV), and relaxed its atoms and period. It is one model, and a real interface has many structures.", "method": "Plane-wave PAW DFT, with waves that fade out about a cutoff of 510 eV and end at 561, a shifted 2×2×1 k-mesh and 0.2 eV of Gaussian smearing, extrapolated to none. The meta-GGA r²SCAN and the screened hybrid HSE06 each relaxed all the atoms, and the meta-GGA LAK is a single point on r²SCAN's structures. Each functional's last run had a search for lower electronic states, and a free spin unless a note says otherwise. A hybrid gives the oxide the widest gap of these, and is the least suited to the metal. The learned potential PET-MAD relaxed 26 starts at this site. r²SCAN relaxed 3 of the resulting forms, and then the lowest with its ions moved as for a higher and a lower charge. HSE06 began from r²SCAN's lowest, from any near rival of another charge, and with those moves if a level lay near the Fermi level. Before r²SCAN's lowest form was chosen, another learned potential relaxed 64 distortions of the best so far, and r²SCAN relaxed 1 of the new forms that it gave. The lattice is the clean stack's. Every formation energy includes r²SCAN's step to a 4×4×1 mesh, which is +0.01 eV. The oxide's band edges are its bulk's in the same functional, lined up by the potential at its inner atoms. The cell is neutral, so any charge on the defect comes from the electrodes, whose Fermi level sets it. Every value is for this cell's 6.3 × 10¹³ defects per cm², with no correction to a lone defect. Inside the oxide that density favours smaller charges, lowers a positive defect's levels and raises a negative one's. No value has vibrations or temperature.", "known_errors": "Against 10 measured barriers for electrons, in stacks with stoichiometric interfaces, HSE06 was 1.34 eV off on average (42% of their size), mostly too low. That failed our check, as it did no better between like cases than predicting no change. Against 8 measured barriers for electrons, in stacks with oxidised interfaces, HSE06 was 0.80 eV off on average (25% of their size), mostly too low. That failed our check, as it did no better between like cases than predicting no change. A defect's shift of the barrier had the measured sign in 9 of 9 cases in HSE06, as a median over sites, though 7 of those medians were under 0.1 eV. No formation energy or size of a shift was checked. Where this model's barriers differ from a real gate's, a defect inside the oxide can take another charge there, and its energy differs by about its charge times that. In r²SCAN, doubling the cell's area (at one k-point) lowered the formation energies of charged defects inside the oxide by 0.07 to 0.21 eV in HfO₂ (four cases, averaging 3.5% of their mean size) and by 0.4 to 0.5 eV in SiO₂ (three, 23%). It moved two in amorphous Al₂O₃ by −0.1 and +0.7 eV, the second of which had rebuilt the small cell's glass, and two at an interface by up to 0.06 eV. A harder search, from other random starts, agreed within 0.02 eV in 22 of 23 sampled cases, and lowered one O vacancy in a glass by 1.4 eV (23%). Both used only PET-MAD. Further starts from another learned potential lowered 5 of 50 cases by over 0.1 eV, by a median of 0.4 eV (19%) and up to 4.8, and the method says whether this case had those. No search annealed, so a lower form can still be missed, above all in a glass.", "notes": ["Only places within 3 to 4 Å of one void were tried.", "HSE06 gave no result. It ran out of memory or crashed, on the largest machine too."], "conventions": "A formation energy exchanges atoms with H₂ molecules. Edges and peaks count from the Fermi level, and the near atoms' places from the defect, with z rising through the oxide from interface 1 to 2. The barrier runs from the Fermi level to the oxide's conduction edge, and HSE06's is for its own relaxed stack. The bands' shift fades towards a far electrode because the two are shorted. A peak is one in the density of Kohn–Sham states on the oxide's atoms near the defect, between −5 and +2.8 eV, and isn't a charge transition level. An orbital of both spins that lay wholly on those atoms would count as two states. The defect's charge state counts from the clean site, and is inferred from the count of electrons, the spin and the electrode's gain of Bader electrons, where those agree. Other charge states are given if they were found within 0.7 eV in r²SCAN, or 0.35 in HSE06. The electrode's gain is a tenth to four fifths of the charge, since the oxide's polarisation offsets part of it, and its outer layer can take part.", "formation_energy_eV": {"LAK": 0.62, "r²SCAN": 0.54}, "inferred_charge_state": {"LAK": "not clear", "r²SCAN": "not clear"}, "electron_barrier_of_the_clean_interface_eV": {"LAK": 0.58, "r²SCAN": 0.5}, "agreement_of_the_functionals": {"formation_energy": "the same sign in all, with a spread of 0.08 eV, or 14% of its mean size"}, "relaxed_structure": {"r²SCAN": {"bonds_angstrom": {"H357": {"Hf236": 1.94, "Hf230": 2.11, "Hf272": 2.42}}, "largest_move_of_a_host_atom_angstrom": {"within 5 Å": 0.32, "beyond": 0.07}, "near_atoms_angstrom": {"H357": [0.0, 0.0, 0.0], "Hf236": [-0.13, 1.93, -0.17], "Hf230": [1.98, -0.49, -0.56], "O248": [1.65, 1.05, 0.86], "O254": [1.01, -1.65, 1.1], "O220": [-1.58, 0.9, -1.31], "O212": [1.01, 0.99, -1.88], "O256": [-0.87, 1.41, 1.71], "O218": [0.52, -1.67, -1.63], "Hf272": [0.33, -0.09, 2.39], "O238": [-1.76, -1.89, 0.18], "Hf200": [-0.61, -0.08, -2.84], "Hf235": [-0.12, -3.11, -0.2], "Hf226": [-3.02, -0.53, -0.64], "O274": [-1.33, -1.23, 2.79], "O202": [-2.15, -1.4, -2.4], "O237": [-1.76, 3.24, 0.19]}}}, "other_minima_without_the_electronic_search": {"r²SCAN": [{"eV_higher": 0.6, "bonded_to": "three Hf"}, {"eV_higher": 1.53, "bonded_to": "one O"}]}, "electrons": {"LAK": {"oxide_edges_nearest_the_defect_in_the_clean_stack_eV": {"valence": -4.02, "conduction": 0.79}, "those_edges_as_the_layer_of_defects_shifts_them_eV": {"valence": -3.8, "conduction": 1.01}, "peaks_that_it_adds_in_that_gap": [{"eV": -2.92, "state": "filled", "states_on_the_near_atoms": 1.8, "mostly_on": ["H357", "O248", "O220"]}], "bader_electrons_gained_by_the_electrode": 0.03, "bader_charges": {"H357": -0.57, "Hf236": 2.71, "Hf230": 2.75, "Hf272": 2.77}, "their_changes_from_the_clean_stack": {"Hf236": -0.07, "Hf230": -0.03, "Hf272": -0.01}, "spin_on_the_near_atoms_muB": 0.0, "shift_of_the_oxide's_bands_eV_by_distance_from_that_interface": {"4 Å": 0.08, "6 Å": 0.16, "9 Å": 0.2, "12 Å": 0.14, "15 Å": 0.08}}, "r²SCAN": {"oxide_edges_nearest_the_defect_in_the_clean_stack_eV": {"valence": -3.9, "conduction": 0.69}, "those_edges_as_the_layer_of_defects_shifts_them_eV": {"valence": -3.69, "conduction": 0.9}, "peaks_that_it_adds_in_that_gap": [{"eV": -2.77, "state": "filled", "states_on_the_near_atoms": 1.8, "mostly_on": ["H357", "O248", "O220"]}], "bader_electrons_gained_by_the_electrode": -0.01, "bader_charges": {"H357": -0.54, "Hf236": 2.66, "Hf230": 2.69, "Hf272": 2.72}, "their_changes_from_the_clean_stack": {"Hf236": -0.08, "Hf230": -0.04, "Hf272": -0.01}, "spin_on_the_near_atoms_muB": 0.0, "shift_of_the_oxide's_bands_eV_by_distance_from_that_interface": {"4 Å": 0.07, "6 Å": 0.15, "9 Å": 0.19, "12 Å": 0.14, "15 Å": 0.08}}}, "run_times": ["search of the defect's forms with the learned potential PET-MAD (357 atoms): 291 s on 16 vCPUs (AMD EPYC).", "relaxation with r²SCAN, 7 runs (356 to 357 atoms): 173 to 2,786 s each on 32 vCPUs (AMD EPYC, Intel Xeon).", "single point with r²SCAN, 3 runs (356 to 357 atoms): 2,107 to 8,758 s each on 32 vCPUs (AMD EPYC, Intel Xeon).", "relaxations with a learned potential, and not DFT (357 atoms): 12 s on one shared H100.", "single point with r²SCAN (356 atoms): 140 s on one H200.", "run in the DFT code that needed a larger machine, 2 runs (357 atoms): 736 to 7,333 s each on 60 vCPUs (AMD EPYC, Intel Xeon).", "single point with r²SCAN (357 atoms): 5,631 s on 60 vCPUs (Intel Xeon).", "single point with HSE06, 2 runs (356 atoms): 1,555 to 3,213 s each on one H200.", "relaxation with HSE06 (356 atoms): 470 s on one H200.", "relaxation with HSE06, 2 runs (357 atoms): 357 to 409 s each on one H100.", "single point with HSE06, with no result as it ran out of memory: 1,114 s on one H100.", "single point with LAK, 3 runs (356 to 357 atoms): 3,743 to 6,893 s each on 32 vCPUs (AMD EPYC, Intel Xeon)."]}